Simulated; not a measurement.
{"film": "phosphosilicate glass with one P to eight Si", "guest": "Ca", "method": "Plane-wave PAW DFT in our DFT code, at Γ, in fixed periodic cells with one added atom of the guest. Many starts were proposed by a learned potential, and r²SCAN found every structure here, with a cutoff of 330 eV, coarse grids and a held total spin. Energies are single points at those structures, with a free spin and the program's search for lower electronic states, in r²SCAN, r²SCAN+rVV10 and PBEsol at 570 eV, and in HSE06 and DD-PBE0 at 510 eV. (The cutoffs are smooth, and the program's warnings quote their upper ends, 10% higher.) Another method may prefer another site, spin or path than r²SCAN's. DD-PBE0 is PBE0 with 1/ε∞ of exact exchange, here 0.46. A full shell with a wide gap was tested for a magnetic state only in r²SCAN. There is no spin–orbit coupling, and no thermal or zero-point term. A cell's highest filled and lowest empty Kohn–Sham levels are given where they lie at the guest, shifted for its images, which can put them outside the gap.", "cells": "The film is modelled by 5 periodic cells, with no surface, which were chosen from 12 for a low energy and a wide gap. Each was built from chosen groups, with no dangling bond, by Wooten, Winer and Weaire's bond switching on our own rough springs, at a chosen 2.2 g/cm³, so its chemistry is assumed, and a deposited film has more defects. The learned potential PET-MAD-S 1.6 then relaxed each, with or without a brief anneal, and kept whichever of 50 or more local disturbances lowered it, and r²SCAN+rVV10 relaxed it to zero stress. This record uses 3 of them.", "check_against_measurements": "We found no measured energy of solution or charge level to check these against. Ten ions' bonds in silica, two silicate glasses and As₂Se₃ were a mean of 3.7% from those in X-ray absorption, and mostly too long, which missed our mark of 3%. The measured ions have compensating charges nearby, which these lack, and six are in a glass of another composition.", "known_errors": "Cells scatter by a median 0.14 eV, and in 10 trials another seed's first search moved the stablest energy by a mean of 0.15 eV (each about 6% of a typical one), and at worst by 0.65 eV. In cells four times as large, 9 energies at charge +1 moved by a mean of 0.02 eV (about 1%), 16 at +2 by 0.10 eV (2%), and 10 at higher charges by 0.25 eV (5%), and at worst by 0.53 eV. About a tenth of charged sites have a potential that is centred away from the guest, and can be further off. VASP's r²SCAN, at the same structures, differed from 21 energies of solution by a mean of 0.04 eV (1.5%). A search twice as hard found a site over 0.1 eV lower for 16 of 81 charges, and ended that much higher for 3. Real films have rarer and deeper sites, and other defects, than a few small cells do, and their density may differ.", "film_alone": {"atoms_in_a_cell": {"Si": 32, "P": 4, "O": 74}, "density_g_per_cm3": 2.31, "r²SCAN_permittivity_at_Γ_as_a_median_of_three_cells": {"static": 4.0, "optical": 2.19}, "gap_at_Γ_eV": {"r²SCAN": 6.0, "r²SCAN+rVV10": 5.88, "PBEsol": 5.3, "HSE06": 7.1, "DD-PBE0": 10.04}}, "definitions": "An energy of solution is that of moving one atom from its own crystal (fcc Ca, relaxed in each semilocal method on a dense mesh), or from the vacuum, to the lowest site found in a cell. Any electrons go to or from the middle of that method's gap. A real contact sets another Fermi level, and each eV higher adds the charge × 1 eV, so a negative energy needn't mean that the metal dissolves. A charge is the whole cell's, and needn't be the guest's oxidation state. Its images are corrected by Kumagai and Oba's scheme. Charges from 0 to +2 were tried. A learned potential relaxed over 100 starts in a cell, in its voids and its bonds, and at each charge r²SCAN relaxed the lowest few and some others. In cell 2 r²SCAN also started from low sites found there for Mn. In cell 3 r²SCAN also started from low sites found there for Sr. The guest replaces no atom, so a slow reaction with the film could end lower. A charge has values only if r²SCAN leaves no loose electron, hole or spin in the film in at least half of the cells, though the film's own bonds may take up or give a pair of electrons. A level under 0 or over the gap lies in a band. Two of the film's atoms count as bonded up to 0.33 Å over their covalent radii's sum, unless both are Si, Ge, B or P and they share two or more N, O or C neighbours. A bond is listed as broken or made only if their distance also changes by over 0.5 Å, and a metal's contacts with metals, Si or Ge aren't listed.", "stablest_charge_at_mid-gap": {"r²SCAN": "0", "r²SCAN+rVV10": "0", "PBEsol": "0", "HSE06": "+2", "DD-PBE0": "+2"}, "its_mean_energy_of_solution_eV": {"from_its_crystal": {"r²SCAN": -2.96, "r²SCAN+rVV10": -3.12, "PBEsol": -2.8}, "from_the_free_atom": {"r²SCAN": -5.06, "r²SCAN+rVV10": -5.36, "PBEsol": -4.9, "HSE06": -4.86, "DD-PBE0": -5.62}}, "mean_charge_levels_over_the_valence_edge_eV": {"r²SCAN": {"+2/0": 2.89}, "r²SCAN+rVV10": {"+2/0": 2.87}, "PBEsol": {"+2/0": 2.53}, "HSE06": {"+2/0": 3.79}, "DD-PBE0": {"+2/0": 5.68}}, "methods_agree_on": {"the_stablest_charge": false, "the_sign_from_its_crystal": true, "the_sign_from_the_free_atom": true}, "by_charge": {"0": {"mean_from_its_crystal_eV": {"r²SCAN": -2.96, "r²SCAN+rVV10": -3.12, "PBEsol": -2.8}, "mean_from_the_free_atom_eV": {"r²SCAN": -5.06, "r²SCAN+rVV10": -5.36, "PBEsol": -4.9, "HSE06": -4.39, "DD-PBE0": -4.3}, "r²SCAN_lowest_sites": {"cell 1": {"from_its_crystal_eV": -3.06, "film's_bonds_changed": {"broken": {"P–O": 1}}, "neighbours_Å": "O 2.17, O 2.31, O 2.32, O 2.40, O 2.58, O 2.60", "guest's_Bader_charge_e": 1.64, "cell's_moment_μB": 0, "highest_filled_level": {"over_the_film's_valence_edge_eV": 1.71, "share_on_the_guest": 0.02}, "atoms_within_3.6_Å_of_the_guest_xyz": "O 0.58 -0.65 -1.99; O -2.10 -0.13 -0.94; O 0.02 -1.99 1.19; O 2.10 -0.62 0.97; O 1.88 1.74 -0.26; O -0.42 2.51 0.51; P 1.39 -1.72 1.70; Si 1.05 3.10 0.08; P 0.21 -1.98 -2.63; O 0.03 -3.02 -1.34; P -2.58 -0.94 -2.08; O -2.64 1.84 1.56"}, "cell 2": {"from_its_crystal_eV": -1.87, "film's_bonds_changed": {"broken": {"P–O": 1}}, "neighbours_Å": "O 2.10, O 2.19, O 2.48, O 2.49, O 2.62, O 2.67", "guest's_Bader_charge_e": 1.62, "cell's_moment_μB": 0, "highest_filled_level": {"over_the_film's_valence_edge_eV": 1.91, "share_on_the_guest": 0.01}, "atoms_within_3.6_Å_of_the_guest_xyz": "O 0.57 -1.28 1.57; O -2.14 0.38 -0.24; O 1.67 1.62 0.87; O -1.41 -2.01 -0.42; O 1.63 0.21 -2.04; O 1.08 -2.11 -1.21; P -2.84 -0.98 -0.29; Si -0.45 -2.63 -1.54; Si 0.98 -0.70 2.94; Si 2.26 -1.30 -1.95; O 0.48 0.89 3.12; Si 1.10 2.13 2.35; O 0.12 2.22 -2.69; Si 1.66 1.76 -2.57"}, "cell 3": {"from_its_crystal_eV": -3.94, "film's_bonds_changed": {"broken": {"Si–O": 3, "P–O": 1}, "made": {"Si–O": 4}}, "neighbours_Å": "O 2.30, O 2.31, O 2.32, O 2.41, O 2.49, O 2.63", "guest's_Bader_charge_e": 1.67, "cell's_moment_μB": 0, "atoms_within_3.6_Å_of_the_guest_xyz": "O -1.03 0.44 2.01; O -0.28 0.10 -2.29; O 2.11 0.20 -0.93; O -0.35 -2.06 -1.21; O -0.03 2.48 -0.21; O 1.70 1.29 1.53; P -0.36 -1.35 -2.69; Si 1.15 2.72 0.91; O -0.61 -2.96 1.14; P 2.61 1.51 -1.41; O 1.68 -0.98 2.72; Si 0.00 -3.38 -0.31; P -1.06 1.72 2.78; O -2.42 2.30 -0.96; O -0.13 2.80 2.24"}}}, "+1": {"mean_from_its_crystal_eV": {"r²SCAN": -1.59, "r²SCAN+rVV10": -1.81, "PBEsol": -1.34}, "mean_from_the_free_atom_eV": {"r²SCAN": -3.69, "r²SCAN+rVV10": -4.04, "PBEsol": -3.44, "HSE06": -3.26, "DD-PBE0": -3.57}, "r²SCAN_lowest_sites": {"cell 1": {"from_its_crystal_eV": -1.81, "charge_correction_in_that_eV": 0.42, "film's_bonds_changed": {"broken": {"P–O": 1}}, "neighbours_Å": "O 2.29, O 2.30, O 2.32, O 2.36, O 2.47, O 2.53", "guest's_Bader_charge_e": 1.65, "cell's_moment_μB": 1.0, "guest's_Hirshfeld_moment_μB": 0.01, "highest_filled_level": {"over_the_film's_valence_edge_eV": -0.21, "share_on_the_guest": 0.01}, "lowest_empty_level": {"over_the_film's_valence_edge_eV": 2.18, "share_on_the_guest": 0.02}, "atoms_within_3.6_Å_of_the_guest_xyz": "O 0.57 -0.92 -2.01; O -0.03 -2.05 1.04; O -2.09 -0.24 -0.97; O 2.05 -0.69 0.95; O 1.78 1.69 -0.26; O -0.54 2.43 0.48; P 1.31 -1.78 1.66; Si 0.94 3.04 0.10; P -0.05 -2.19 -2.46; P -2.68 -1.02 -2.07; O 1.01 -1.33 3.14; Si 3.05 1.42 -1.27"}, "cell 2": {"from_its_crystal_eV": -1.12, "charge_correction_in_that_eV": 0.45, "film's_bonds_changed": {"broken": {"Si–O": 1}}, "neighbours_Å": "O 2.15, O 2.30, O 2.58, O 2.79, O 2.85", "guest's_Bader_charge_e": 1.71, "cell's_moment_μB": 1.0, "guest's_Hirshfeld_moment_μB": 0.01, "highest_filled_level": {"over_the_film's_valence_edge_eV": 1.38, "share_on_the_guest": 0.0}, "lowest_empty_level": {"over_the_film's_valence_edge_eV": 4.08, "share_on_the_guest": 0.01}, "atoms_within_3.6_Å_of_the_guest_xyz": "O 0.24 1.23 1.75; O 0.96 -2.04 -0.46; O 2.01 1.39 -0.84; O -2.36 -1.18 0.90; O -0.27 -0.50 -2.80; O -1.48 2.68 -0.04; O -0.48 -1.83 2.45; O 3.02 -0.28 0.75; Si -1.77 -2.47 1.75; O -2.62 0.42 -2.35; Si 3.39 1.09 0.03; Si 0.78 1.29 3.24"}, "cell 3": {"from_its_crystal_eV": -1.84, "charge_correction_in_that_eV": 0.4, "film's_bonds_changed": {"broken": {"Si–O": 3, "P–O": 1}, "made": {"Si–O": 4}}, "neighbours_Å": "O 2.30, O 2.31, O 2.31, O 2.43, O 2.47, O 2.60", "guest's_Bader_charge_e": 1.67, "cell's_moment_μB": 1.0, "atoms_within_3.6_Å_of_the_guest_xyz": "O -1.05 0.44 2.00; O 2.10 0.19 -0.95; O -0.32 0.09 -2.29; O -0.45 -2.06 -1.20; O -0.05 2.46 -0.23; O 1.68 1.29 1.52; P -0.41 -1.35 -2.69; Si 1.14 2.71 0.89; O -0.61 -3.01 1.13; P 2.58 1.51 -1.43; O 1.68 -1.00 2.68; Si -0.02 -3.38 -0.34; P -1.07 1.72 2.76; O -2.45 2.30 -0.98; O -0.15 2.80 2.21; Si 2.59 0.33 2.45; O 2.36 2.66 -0.45"}}}, "+2": {"mean_from_its_crystal_eV": {"r²SCAN": -2.73, "r²SCAN+rVV10": -2.99, "PBEsol": -2.55}, "mean_from_the_free_atom_eV": {"r²SCAN": -4.84, "r²SCAN+rVV10": -5.22, "PBEsol": -4.66, "HSE06": -4.86, "DD-PBE0": -5.62}, "r²SCAN_lowest_sites": {"cell 1": {"from_its_crystal_eV": -2.44, "charge_correction_in_that_eV": 1.69, "film's_bonds_changed": "none", "neighbours_Å": "O 2.20, O 2.45, O 2.54, O 2.54, O 2.63, O 2.92", "guest's_Bader_charge_e": 1.72, "cell's_moment_μB": 0, "atoms_within_3.6_Å_of_the_guest_xyz": "O 0.33 1.90 -1.05; O 2.21 -1.06 -0.04; O -0.96 -2.28 0.56; O 1.80 0.75 1.64; O -2.01 -0.31 1.66; O -1.39 -1.79 -1.84; Si -1.53 -1.86 2.05; Si 3.03 -0.22 1.15; O -2.12 2.18 1.31; Si -3.07 0.86 1.18; O -0.22 -1.78 2.98; Si -1.55 -3.02 -0.77; O 0.01 2.15 2.81; O -3.49 0.57 -0.37"}, "cell 2": {"from_its_crystal_eV": -2.29, "charge_correction_in_that_eV": 1.66, "film's_bonds_changed": "none", "neighbours_Å": "O 2.23, O 2.54, O 2.56, O 2.61, O 2.71, O 2.84", "guest's_Bader_charge_e": 1.73, "cell's_moment_μB": 0, "atoms_within_3.6_Å_of_the_guest_xyz": "O 0.72 -2.09 -0.30; O -0.51 -0.38 -2.45; O 1.75 1.68 -0.81; O 0.34 0.32 2.57; O -2.28 -1.02 1.06; O 2.76 -0.06 0.67; O -0.21 2.73 1.86; O -0.54 -2.13 2.61; Si 0.66 -1.22 3.12; O -1.68 3.00 -0.24; Si 3.18 1.35 0.01; Si 0.63 -1.32 -3.18; O 2.08 -0.73 -2.80; Si -1.90 -2.45 1.82"}, "cell 3": {"from_its_crystal_eV": -3.46, "charge_correction_in_that_eV": 1.64, "film's_bonds_changed": {"broken": {"Si–O": 1}, "made": {"Si–O": 1}}, "neighbours_Å": "O 2.22, O 2.24, O 2.46, O 2.51, O 2.58, O 2.63", "guest's_Bader_charge_e": 1.69, "cell's_moment_μB": 0, "atoms_within_3.6_Å_of_the_guest_xyz": "O 1.64 0.69 1.32; O -1.27 0.57 1.75; O -0.71 0.22 -2.35; O 1.28 1.55 -1.50; O 0.96 -2.39 0.13; O -1.62 -2.05 0.28; P -1.29 -0.36 2.91; Si 0.40 1.35 -2.88; O 0.07 -1.09 3.06; O -0.52 3.21 0.17; Si -0.46 -3.23 0.29; O 3.27 -0.08 -1.13; P 2.49 1.90 1.50; Si 2.92 1.47 -1.27"}}}}, "doubts": ["Some of these results are doubtful; see the notes after them."], "notes_on_the_results": {"doubts": ["No lower charge than the stablest was tried.", "At charge +1 in cell 3, in r²SCAN, r²SCAN+rVV10, PBEsol and HSE06, a hole lies in the film, or in a new bond between its anions.", "At charge +1 in cell 3, in DD-PBE0, much of the spin lies in the film, away from the guest."]}, "run_times": ["the guest's starting places, by geometry alone, 3 runs: 14 to 15 s each on 4 vCPUs (Intel Xeon).", "relaxations with a learned potential, and not DFT, 18 runs (111 atoms): 7 to 31 s each on one shared H100.", "relaxations at each charge, in r²SCAN at the searches' cutoff, in our DFT code, 3 runs (111 atoms): 503 to 1,237 s each on 8 vCPUs (AMD EPYC).", "relaxations at each charge, in r²SCAN at the searches' cutoff, in our DFT code, 8 runs (111 atoms): 31 to 195 s each on 4 vCPUs (AMD EPYC, AMD EPYC 9755).", "single points in r²SCAN, then r²SCAN+rVV10, then PBEsol, with the search for lower states, in our DFT code, 12 runs (110 to 111 atoms): 50 to 1,088 s each on 8 vCPUs (AMD EPYC, AMD EPYC 9755, Intel Xeon).", "single points in HSE06, then DD-PBE0, with the search for lower states, in our DFT code, 3 runs (110 atoms): 14 to 17 s each on one H200.", "relaxations of the film with the guest taken out, in r²SCAN at the searches' cutoff, in our DFT code, 4 runs (110 atoms): 115 to 401 s each on 4 vCPUs (AMD EPYC 9755, Intel Xeon).", "single points in r²SCAN, with the search for lower states, in our DFT code, 3 runs (110 atoms): 68 to 213 s each on 8 vCPUs (AMD EPYC 9755).", "single points in HSE06, then DD-PBE0, with the search for lower states, in our DFT code, 9 runs (111 atoms): 14 to 33 s each on one H100.", "the free atom in r²SCAN, in our DFT code (1 atoms): 54 s on 8 vCPUs (AMD EPYC).", "the free atom in r²SCAN+rVV10, in our DFT code (1 atoms): 56 s on 8 vCPUs (AMD EPYC).", "the free atom in PBEsol, in our DFT code (1 atoms): 7 s on 8 vCPUs (AMD EPYC).", "the free atom in HSE06, in our DFT code (1 atoms): 33 s on 8 vCPUs (AMD EPYC).", "the free atom in DD-PBE0, in our DFT code (1 atoms): 93 s on 8 vCPUs (AMD EPYC).", "the guest's own crystal, relaxed in r²SCAN, in our DFT code (1 atoms): 35 s on 8 vCPUs (AMD EPYC).", "the guest's own crystal, relaxed in r²SCAN+rVV10, in our DFT code (1 atoms): 47 s on 8 vCPUs (AMD EPYC).", "the guest's own crystal, relaxed in PBEsol, in our DFT code (1 atoms): 14 s on 8 vCPUs (AMD EPYC)."]}